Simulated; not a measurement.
{"formula": "NaNbO2F2", "space_group": "P2_1/c", "property": "band gap", "method": {"name": "HSE06, without phonons or spin–orbit coupling, but for the values that name the coupling", "program": "dft"}, "notes": ["Coordinates of k are in the reciprocal axes of the conventional cell."], "structure": {"cell": {"a": 7.939, "b": 5.383, "c": 7.599, "beta": 101.64}, "sites": [["Na", "4e", 0.1444, 0.2239, 0.3748], ["Nb", "4e", 0.3447, 0.7309, 0.1789], ["O", "4e", 0.3224, 0.648, 0.9435], ["O", "4e", 0.4549, 0.0671, 0.7906], ["F", "4e", 0.1198, 0.5576, 0.1886], ["F", "4e", 0.1903, 0.0267, 0.1176]], "relaxed_in": "r²SCAN", "starting_structure": "a calculated one from the Materials Project"}, "values": {"band_gap_eV": 4.98, "gap_type": "indirect", "valence_top_at": "zone-boundary point k = (0.5, 0.5, 0)", "conduction_bottom_at": "zone-boundary point k = (0.5, 0, 0)", "least_direct_gap_eV": 5.1, "least_direct_gap_at": "Γ", "band_gap_with_spin_orbit_eV": 4.98}, "ground_state": {"method": "r²SCAN", "program": "dft", "energy_above_hull_meV_per_atom": 0, "band_gap_eV": 3.9, "magnetic_order": "none"}, "notes_on_the_results": {"notes": ["Spin–orbit coupling doesn't change the gap in r²SCAN on this structure, and so is taken not to change HSE06's."], "on_the_method": {"known_error": "In our tests on 35 oxides of early transition metals to which it gave over 4 eV, HSE06's gap was always wider than the measured one, mostly an edge of absorption, by 1.0 eV on average."}}, "run_times": {"this_property": ["HSE06 single point with band energies (24 atoms, 18 k-points, bands at 8 k-points): 58 s on 16 vCPUs (Intel Xeon).", "r²SCAN+SOC single point with band energies (24 atoms, 32 k-points, with a search for the band edges over many further k-points): 18 s on 16 vCPUs (AMD EPYC).", "Together these used 20 vCPU-minutes.", "Of these, the runs added for a study of the band edges with spin–orbit coupling (methods run: r²SCAN+SOC) used 4.8 vCPU-minutes.", "A calculation may also rest on runs that weren't added for it."]}}